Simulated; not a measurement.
{"formula": "Ba4CdRe2O12", "space_group": "R3m", "property": "refractive index and optical absorption", "method": {"name": "r²SCAN by independent particles, moved to HSE06's gap, without excitons, local fields, phonons or spin–orbit coupling", "program": "dft", "known_error": "In our tests on 54 crystals with direct gaps over 1.2 eV, it missed the refractive index measured below the gap by 3% on average, while Abbe numbers were about a quarter too high, and absorption near the edge was often only half the measured."}, "notes": ["If p, d or f levels of Re form a band edge, spin–orbit coupling mixes them, which can brighten a weak or forbidden transition, though not one that parity forbids, and can shrink the spread between polarisations.", "The onsets share the error of HSE06's gap. In our tests on 25 oxides of early transition metals to which it gave 2 to 4 eV, HSE06 missed the measured gap, mostly an edge of absorption, by 0.4 eV on average, and was usually too wide.", "Coordinates of k are in the reciprocal axes of the conventional cell.", "The remaining notes are on the crystal's structure and ground state.", "The gap of an oxide of Zn, Cd, In or tetravalent Sn in r²SCAN is often half the real one."], "caution": "Some of these results are doubtful; see the notes after them.", "structure": {"cell": {"a": 5.853, "c": 29.083}, "sites": [["Ba", "3a", 0, 0, 0], ["Ba", "3a", 0, 0, 0.1553], ["Ba", "3a", 0, 0, 0.411], ["Ba", "3a", 0, 0, 0.5779], ["Cd", "3a", 0, 0, 0.8721], ["Re", "3a", 0, 0, 0.2849], ["Re", "3a", 0, 0, 0.7705], ["O", "9b", 0.152, 0.848, 0.3178], ["O", "9b", 0.1559, 0.8441, 0.7394], ["O", "9b", 0.1825, 0.8175, 0.4793], ["O", "9b", 0.1843, 0.8157, 0.9101]], "relaxed_in": "r²SCAN", "starting_structure": "a guess, made by putting other elements into another crystal's structure, and relaxing or resizing it with learned potentials"}, "values": {"refractive_index_at_long_wavelengths": 2.18, "electronic_permittivity": 4.75, "refractive_index_at_589_nm": 2.28, "refractive_index_at_589_nm_by_polarisation": {"across c": 2.29, "along c": 2.25}, "birefringence_at_long_wavelengths": 0.033, "birefringence_at_589_nm": 0.039, "abbe_number": 15, "onset_of_direct_absorption_at_1_per_μm_eV": 3.36, "onset_above_band_gap_eV": 0.03, "onset_of_direct_absorption_at_10_per_μm_eV": 3.86, "direct_absorption_at_589_nm_per_μm": 0, "efficiency_of_an_ideal_solar_cell_0.5_μm_thick_by_direct_absorption_percent": 2.0}, "ground_state": {"method": "r²SCAN", "program": "dft", "energy_above_hull_meV_per_atom": 0, "magnetic_order": "none"}, "notes_on_the_results": {"notes": ["Every transition is moved up by 0.96 eV, which makes the least direct gap 3.33 eV, as in HSE06. That is also its band gap.", "The transition across r²SCAN's least direct gap, at the zone-boundary point k = (0, 0.5, 1), is forbidden or nearly so: its Kane energy 2|p|²/m is under 0.01 eV. The first transition at that point whose mean Kane energy is 1 eV or more lies 1.39 eV higher.", "Some polarisation reaches 1 per μm at 3.35 eV, and at 3.54 eV all of them do, a spread of 0.19 eV. By axis, it is first reached at 3.35 eV across c and 3.54 eV along c.", "Up to 10 eV, the mean ε₂, smoothed by 0.1 eV, has a peak of 6.3 at 5.4 eV.", "Spin–orbit coupling, which is left out, narrows the least direct gap by 0.06 eV, and may move the onsets by as much."]}, "run_times": {"this_property": ["HSE06 single point (19 atoms, 32 k-points): 18 s on 16 vCPUs (Intel Xeon).", "r²SCAN single point with independent-particle optics (19 atoms, 64 k-points, 172 bands, k·p interpolation between the k-points): 84 s on 4 vCPUs (Intel Xeon).", "r²SCAN single point with independent-particle optics (19 atoms, 64 k-points, 1 k-point for the optics, 58 empty bands): 50 s on 4 vCPUs (Intel Xeon).", "Together these used 14 vCPU-minutes."]}}